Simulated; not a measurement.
{"formula": "BaErAgS3", "space_group": "C2/m", "property": "large polarons", "method": {"name": "r²SCAN, by Fröhlich's model and Feynman's solution of it, from the band masses, the Born charges and the vibrations at Γ", "program": "our DFT code", "known_error": "In our tests on six simple semiconductors and halides, the electrons' coupling lay within 20% of the value that follows from measurements in five (listed by Devreese, arXiv:cond-mat/0004497) and was half of it in CuCl (whose measured phonon we took from memory), and holes, edges of d or f bands and compounds of Pb, Bi or Po weren't tested; none of those tests used our PAW files with 4f in the core."}, "notes": ["With 4f held in the core, the band edges are those of the other electrons, and the real crystal may have a 4f level between them.", "Masses are in electron masses, at the polar phonons' energy from each band edge, and α is the Fröhlich coupling. The model leaves out short-range forces, which can trap a carrier whatever its α.", "Here k is in the reciprocal vectors of the cell that is given.", "The remaining notes are on the crystal's structure and ground state.", "Er is calculated as trivalent, with its 4f electrons held in the core, so their moment and levels are left out. Its PAW file is pslibrary's, regenerated with an added f projector that was set by agreement with VASP.", "r²SCAN puts Cu's and Ag's filled d levels too high, so such a compound's gap is typically 0.6 to 1.1 eV too narrow, and can close."], "caution": "Some of these results are doubtful; see the notes after them.", "values": {"electron_frohlich_coupling": null, "electron_polaron_binding_meV": null, "electron_polaron_mass_m_e": null, "hole_frohlich_coupling": null, "hole_polaron_binding_meV": null, "hole_polaron_mass_m_e": null, "mean_longitudinal_polar_phonon_meV": null}, "structure": {"cell": {"a": 17.442, "b": 4.03, "c": 8.553, "beta": 102.87}, "sites": [["Ag", "4i", 0.0188, 0, 0.7104], ["Ba", "4i", 0.3642, 0, 0.9296], ["Er", "4i", 0.3363, 0, 0.4198], ["S", "2a", 0, 0, 0], ["S", "2d", 0, 0.5, 0.5], ["S", "4i", 0.1748, 0, 0.3707], ["S", "4i", 0.1763, 0, 0.7997]], "relaxed_in": "r²SCAN", "starting_structure": "a measured one from the Crystallography Open Database"}, "ground_state": {"method": "r²SCAN", "program": "our DFT code", "energy_above_hull_meV_per_atom": 11, "magnetic_order_without_4f_moments": "none"}, "notes_on_the_results": {"notes": ["A polar vibration is so soft that the coupling depends on small errors in the forces. The lowest polar one lies at 18 cm⁻¹, and its kinetic energy is 77% Ag and 11% Er. Adding (2.5 meV)² to the square of each vibration's energy changes the coupling by more than our limit of 8%.", "ε∞ is 6.01 and ε₀ is 16.4, and 1/ε∞ − 1/ε₀, as a mean over directions, is 0.105. The longitudinal polar modes that screen most lie between 23 and 36 meV. Of all this, only ε∞ counts as a value.", "Electrons, at the zone-boundary point k = (1, 0, 0): the conductivity mass is 0.45, and α uses ⟨√m⟩² = 0.48. Summed over the polar modes, α is 1.68, and with a mean phonon of 28 meV the length √(ħ/2mω) is 16.9 Å. The polaron is bound by 47.9 meV, and its mass is 0.64. None of these numbers for the electrons counts as a value, since they rest on that soft vibration.", "Holes, at Γ: the conductivity mass is 0.59, and α uses ⟨√m⟩² = 0.80. Summed over the polar modes, α is 2.12, and with a mean phonon of 29 meV the length √(ħ/2mω) is 12.9 Å. The polaron is bound by 62.5 meV, and its mass is 1.1. With the band's anisotropy, the coupling is taken to add to the polaron's mass as α = 3.13 would in a round band. By direction and band, the masses run from about 0.27 to 7.3 or more, so one mass stands for them only roughly. None of these numbers for the holes counts as a value, since they rest on that soft vibration.", "The lowest vibration at Γ, at 18 cm⁻¹, is too near zero to tell whether the crystal would distort.", "With so narrow a calculated gap, ε∞ and a light band's mass can be far off, and the polarons' values with them."]}, "run_times": {"this_property": ["Our DFT code, r²SCAN DFPT Γ-point phonons, permittivity and Born charges with their ground state (12 atoms, 96 k-points, 8×8×8 k-mesh for the field's response in a reduced basis, 10×10×10 k-mesh for the sum of the electric susceptibility): 12 min on 16 vCPUs (AMD EPYC).", "Our DFT code, r²SCAN single point with band energies, 2 runs (12 atoms, 36 k-points, bands at 105 k-points): 7 to 14 s each on 16 vCPUs (AMD EPYC).", "Together these used 3.3 vCPU-hours."]}}